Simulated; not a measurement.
{"formula": "V5CrSi2", "space_group": "P-4m2", "property": "magnetic moments under pressure", "method": {"name": "r²SCAN, from cells of slightly less and more volume with the shape and atoms relaxed, at 0 K", "program": "dft", "known_error": "In our tests of r²SCAN on three strongly magnetic metals, the net moment's fall with pressure was within 12% of the measured one in two of them, but three times too small in YFe₂, and in 29 crystals whose d ln m/d ln V was 1 or more, another meta-GGA found no magnetic order in half, and typically differed by a factor of two in the rest."}, "notes": ["The remaining notes are on the crystal's structure and ground state.", "r²SCAN puts the magnetic metals Cr, Fe and Co too low in energy beside many of their compounds, so one that has been made can seem unstable, most of all where that element is among its competing phases.", "r²SCAN can give a metal moments that are too large, or that the real one lacks, and can choose the wrong order."], "caution": "Some of these results are doubtful; see the notes after them.", "values": {"log_moment_slope_with_log_volume": 10.5, "hydrostatic_bulk_modulus_GPa": 191}, "structure": {"cell": {"a": 4.648, "c": 4.649}, "sites": [["V", "1a", 0, 0, 0], ["V", "4k", 0.2525, 0.5, 0.2506], ["Cr", "1d", 0, 0, 0.5], ["Si", "2g", 0, 0.5, 0.7506]], "relaxed_in": "r²SCAN", "starting_structure": "a calculated one from the Open Quantum Materials Database"}, "ground_state": {"method": "r²SCAN", "program": "dft", "energy_above_hull_meV_per_atom": 1, "magnetic_order": "antiferromagnetic"}, "notes_on_the_results": {"notes": ["With 2% less and more volume (steps of 0.02 in ln V), and the shape and atoms relaxed, in the same magnetic order, the pressure changes by +3.98 and −3.64 GPa, which is a bulk modulus of 191 GPa. Each 1% of volume changes a by 0.36% and c by 0.28%.", "The integral of the spin density's size, which is 0.28 μB per atom, changes by −22.41% when squeezed and by +19.66% when stretched, so d ln m/d ln V is 10.52.", "Its elastic constants didn't settle whether the structure is mechanically stable, and these results are for it with its symmetry kept."]}, "run_times": {"this_property": ["r²SCAN relaxation in a fixed cell, 9 runs (32 atoms, 216 k-points, spin-polarised): from 2.1 min (3 steps) to 4.2 min (4 steps) on 16 vCPUs (AMD EPYC), summing to 23 min."]}}